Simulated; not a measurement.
{"formula": "CuZnMo2O8", "space_group": "P1", "property": "refractive index and optical absorption", "method": {"name": "r²SCAN by independent particles, moved to HSE06's gap, without excitons, local fields, phonons or spin–orbit coupling", "program": "dft", "known_error": "We have no test on magnets, and in our tests on 54 other crystals with direct gaps over 1.2 eV, it missed the refractive index measured below the gap by 3% on average."}, "notes": ["The onsets share the error of HSE06's gap. In our tests on nine magnetic oxides of copper, HSE06's gap was always wider than the measured one, by 1.4 eV on average.", "Coordinates of k are in the reciprocal axes of the conventional cell.", "The remaining notes are on the crystal's structure and ground state.", "r²SCAN can choose the wrong magnetic order, or give one to a crystal that really has none."], "caution": "Some of these results are doubtful; see the notes after them.", "structure": {"cell": {"a": 6.834, "b": 8.386, "c": 9.81, "alpha": 99.71, "beta": 106.28, "gamma": 101.08}, "sites": [["Cu", "1a", 0, 0, 0], ["Cu", "1a", 0.2222, 0.6141, 0.5981], ["Cu", "1a", 0.7111, 1.0037, 0.4153], ["Zn", "1a", 0.4297, 0.2012, 0.2217], ["Zn", "1a", 0.5005, 0.4142, 0.7925], ["Zn", "1a", 0.9315, 0.616, 0.0175], ["Mo", "1a", 0.1659, 0.9187, 0.3513], ["Mo", "1a", 0.4447, 0.0045, 0.8838], ["Mo", "1a", 0.4891, 0.6103, 0.1346], ["Mo", "1a", 0.7714, 0.7009, 0.6723], ["Mo", "1a", 0.9533, 0.3063, 0.7436], ["Mo", "1a", 0.9768, 0.3147, 0.263], ["O", "1a", 0.0153, 0.0284, 0.4326], ["O", "1a", -0.0038, 0.1632, 0.8481], ["O", "1a", 0.0153, 0.8282, 0.1652], ["O", "1a", 0.1091, 0.1735, 0.1816], ["O", "1a", 0.1376, 0.4188, 0.4405], ["O", "1a", 0.2033, 0.4169, 0.7456], ["O", "1a", 0.2189, 0.7616, 0.4369], ["O", "1a", 0.2343, 0.6175, 0.0436], ["O", "1a", 0.3147, 0.0355, 0.0206], ["O", "1a", 0.3126, 0.8166, 0.7514], ["O", "1a", 0.4199, 0.0487, 0.3606], ["O", "1a", 0.4595, 0.176, 0.8016], ["O", "1a", 0.4733, 0.4394, 0.218], ["O", "1a", 0.5138, 0.5718, 0.6534], ["O", "1a", 0.6215, 0.7993, 0.2663], ["O", "1a", 0.6101, 0.5766, 0.994], ["O", "1a", 0.7014, -0.0024, 0.9742], ["O", "1a", 0.7243, 0.8601, 0.5892], ["O", "1a", 0.7295, 0.2028, 0.2615], ["O", "1a", 0.7923, 0.2012, 0.5662], ["O", "1a", 0.8166, 0.4468, 0.8216], ["O", "1a", 0.9187, 0.7899, 0.8637], ["O", "1a", 0.932, 0.4593, 0.1584], ["O", "1a", 0.9193, 0.5924, 0.5876]], "relaxed_in": "r²SCAN", "starting_structure": "a calculated one from the Materials Project"}, "values": {"refractive_index_at_long_wavelengths": 1.93, "electronic_permittivity": 3.71, "refractive_index_at_589_nm": 1.96, "refractive_index_at_589_nm_by_polarisation": {"at 32° from c": 1.94, "at 37° from b": 1.97, "at 41° from a": 1.98}, "birefringence_at_long_wavelengths": 0.04, "birefringence_at_589_nm": 0.045, "abbe_number": 35, "onset_of_direct_absorption_at_1_per_μm_eV": 3.69, "onset_above_band_gap_eV": 0.04, "onset_of_direct_absorption_at_10_per_μm_eV": 5.58, "direct_absorption_at_589_nm_per_μm": 0, "efficiency_of_an_ideal_solar_cell_0.5_μm_thick_by_direct_absorption_percent": 0.5}, "ground_state": {"method": "r²SCAN", "program": "dft", "energy_above_hull_meV_per_atom": 16, "magnetic_order": "ferromagnetic", "kind_of_order_is_decided_in_this_method": false}, "notes_on_the_results": {"notes": ["Every transition is moved up by 2.68 eV, which makes the least direct gap 3.67 eV, as in HSE06. The band gap in HSE06 is 3.65 eV, and without phonons nothing is absorbed between the two.", "The transition across r²SCAN's least direct gap, at a point near k = (−0.56, 0.15, 0.15), is forbidden or nearly so: its Kane energy 2|p|²/m is under 0.01 eV. No transition at that point up to 3.0 eV higher has a mean Kane energy of 1 eV.", "Some polarisation reaches 1 per μm at 3.68 eV, and at 3.81 eV all of them do, a spread of 0.13 eV. The first polarisation lies at 41° from c and the last nearly perpendicular to the ac plane, 78° apart. In between, the strongest absorption falls back to 1.5 per μm, at 3.79 eV.", "Up to 11 eV, the mean ε₂, smoothed by 0.1 eV, has peaks of 0.27 at 3.9 eV and 5.2 at 8.7 eV.", "The shift exceeds the gap that it corrects, so the strength of the absorption near the edge is uncertain. Where that absorption is strong, the index is uncertain too, even at long wavelengths. In a magnet one shift for all transitions is crude, and those within an ion's own shell, which colour many such crystals, are missing.", "The remaining notes are on the crystal's structure and ground state.", "The magnetic order is undecided, since the lowest states are too close to rank with confidence.", "The gap depends on the order: in r²SCAN and on the same k-points, another state, with opposed spins and no net moment, has a gap that is 0.10 eV wider.", "Without a U, the gap in r²SCAN of a compound with moments on an open d shell can be several times too narrow."]}, "run_times": {"this_property": ["HSE06 single point with band energies (36 atoms, 18 k-points, bands at 8 k-points, spin-polarised): 2.1 min on 32 vCPUs (AMD EPYC).", "r²SCAN single point with independent-particle optics (36 atoms, 96 k-points, 301 bands, k·p interpolation between the k-points, spin-polarised): 5.9 min on 16 vCPUs (AMD EPYC).", "r²SCAN single point with independent-particle optics (36 atoms, 96 k-points, 1 k-point for the optics, 77 empty bands, spin-polarised): 5.3 min on 16 vCPUs (AMD EPYC).", "Together these used 4.1 vCPU-hours."]}}